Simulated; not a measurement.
{"formula": "LaCuH4", "space_group": "P2_1/m", "property": "orbital make-up of the electronic states", "method": {"name": "r²SCAN, with Löwdin's projections of the states", "program": "our DFT code", "known_error": "In our tests on 61 crystals, our DFT code and VASP agreed within 0.05 eV on a centre and 1 point on a share nine times in ten, but another choice of orbitals often changes a share by 10 to 60% of itself, and typically moves a centre by 0.1 eV, or by 0.3 for an early metal's d and 0.7 for a metal's p."}, "notes": ["Our DFT code projects the states on free atoms' orbitals, made orthogonal by Löwdin's method, and our own script averages over energy, so counts and shares are approximate.", "A shell's centre is the mean energy of the middle 80% of its filled states, over all its element's atoms, and its marks are the means around their 10% and 90% points. Its count includes its share of the bonds, so a formally empty shell has one too.", "Energies are from the Fermi level, and states are counted down to −12 eV, or −17 for La 5d. A shell may have gaps between its marks, so its centre is a mean and needn't be a level. Weight in a distant band can pull a mark far out, and the centre too.", "Densities of states are of both spins, and are converged to about 5%, except beside narrow peaks and in dips. Those at the Fermi level are averaged over about 0.1 eV, so beside a steep edge they take in its tail.", "The rest of the states lies in shells that aren't named, such as most elements' outer s, or in no orbital, as between the atoms. Most metals' empty p shells aren't projected on, so their neighbours' counts and shares take in part of that weight.", "The d shell of La is wide enough to take in part of the neighbours' states, so its weight in the filled states and at the Fermi level can be too high.", "The f shell of La is empty in the free atom, so its count is mixed in from other states, and its weight in the filled states and at the Fermi level depends much on the projection."], "structure": {"cell": {"a": 3.987, "b": 4.978, "c": 6.337, "beta": 107.2}, "sites": [["La", "2e", 0.3599, 0.25, 0.7317], ["Cu", "2e", 0.1466, 0.25, 0.1856], ["H", "2a", 0, 0, 0], ["H", "2e", 0.5605, 0.25, 0.1683], ["H", "4f", 0.1906, 0.0043, 0.3828]], "relaxed_in": "r²SCAN", "starting_structure": "a calculated one from the Alexandria database"}, "values": {"filled_shells": {"La 5d": {"electrons_per_atom": 2.0, "centre_eV": -4.72, "lower_mark_eV": -7.6, "upper_mark_eV": -1.5}, "La 4f": {"electrons_per_atom": 0.2, "centre_eV": -3.12, "lower_mark_eV": -6.3, "upper_mark_eV": -0.6}, "Cu 3d": {"electrons_per_atom": 9.7, "centre_eV": -4.22, "lower_mark_eV": -6.2, "upper_mark_eV": -2.7}, "H 1s": {"electrons_per_atom": 1.2, "centre_eV": -5.91, "lower_mark_eV": -8.3, "upper_mark_eV": -2.4}}, "states_at_the_fermi_level_per_eV_per_atom": 0.045, "mean_states_per_eV_per_atom_in_ranges_from_the_fermi_level": {"−1.5 to 0 eV": 0.082, "−0.3 to 0 eV": 0.031, "0 to 0.3 eV": 0.094, "0 to 1.5 eV": 0.74}, "shares_at_the_fermi_level_percent": {"La 5d": 38, "La 4f": 24, "H 1s": 15, "Cu 3d": 11, "the rest": 12}, "states_at_the_fermi_level_per_eV_per_atom_of_its_element": {"La 5d": 0.1, "La 4f": 0.064, "Cu 3d": 0.03, "H 1s": 0.01}}, "ground_state": {"method": "r²SCAN", "program": "our DFT code", "energy_above_hull_meV_per_atom": 11, "magnetic_order": "none"}, "notes_on_the_results": {"notes": ["Within 1.5 eV of the Fermi level the density of states, per eV and atom and averaged over about 0.1 eV, is highest (2.87) at the upper end of that range. Within 1.5 eV of the Fermi level it is lowest (0.030) at −0.10 eV."]}, "run_times": {"this_property": ["Our DFT code, r²SCAN single point with density of states (12 atoms, 378 k-points, 2,431-point k-mesh for the density of states): 32 s on 16 vCPUs (Intel Xeon)."]}}